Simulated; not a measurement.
{"series": "Wet etching by water, with 6 further water molecules: M(OH)₂ with two M′H₃ groups, one of which leaves", "what_changes": "the elements M and M′", "about": "These values are gathered from the members' own records, and the series may have further members that aren't given here. A pair of members is compared in the methods that have both. The methods disagree on it if two put it in opposite orders, each by more than any stated margin, and it's otherwise too close to tell if one is within that margin. Signs are counted likewise. A percentage is null where the mean size is within the margin. Agreement between methods doesn't show that they're right.", "quantities": [{"quantity": "the free-energy barrier at 25 °C, in kJ/mol, as the largest rise from the separate reactants, their complex or an intermediate", "methods_and_checks": ["Each cluster is a free molecule, whose name gives the bond that breaks after a dash, or as atoms 1 and 2 of its SMILES, and one step's rate isn't a film's etch rate. The functionals' values are def2-TZVPD single points by PySCF 2.15.1, in SMD water unless another continuum is named, on B3LYP-D4's structures, which a learned potential proposed, and with B3LYP-D4's vibrations. Any CCSD(T) is Psi4 1.11's DLPNO, with MP2's correction to the basis limit and ωB97M-V's solvation. The separate reactants are the cluster alone, and the etchant with its waters, each at 1 mol/L but for water, which is pure. Every method's barrier is along the path whose top is the lowest found by ωB97M-V, though it may start from a minimum beside that path, and every method's highest free energy is on that same path, which needn't be the lowest by the other methods. These calculations missed their check against measurements. ωB97M-V's barriers are 13 kJ/mol (17%) off on average for molecules in water, and order 49 of 53 clearly different pairs rightly, but its differences are about as far off as the measured ones are large. Against films' etch rates it's 27 kJ/mol (30%) off for Si, Ge and their compounds, and 44 (54%) too low for metals' oxides. It orders only 24 of 35 clear pairs of films rightly, and wrongly makes nitride faster than silica in dilute HF, and Ge slower than Si in H₂O₂."], "members": [{"member": "Si(SiH₃)(OH)₂–SiH₃", "note": "Associative.", "ωB97M-V": 83.0, "PBE0-D3(BJ)": 75.6, "r²SCAN-D4": 71.9, "LC-ωPBE-D3(BJ)": 92.6, "ωB97M-V in C-PCM": 86.6}, {"member": "Si(GeH₃)(OH)₂–GeH₃", "note": "Associative.", "ωB97M-V": 73.7, "PBE0-D3(BJ)": 66.2, "r²SCAN-D4": 57.0, "LC-ωPBE-D3(BJ)": 84.2, "ωB97M-V in C-PCM": 78.6}, {"member": "Ge(SiH₃)(OH)₂–SiH₃", "note": "Direct. Its record lists a doubt.", "ωB97M-V": 151.5, "PBE0-D3(BJ)": 141.9, "r²SCAN-D4": 138.7, "LC-ωPBE-D3(BJ)": 160.8, "ωB97M-V in C-PCM": 157.2}, {"member": "Ge(GeH₃)(OH)₂–GeH₃", "note": "Direct.", "ωB97M-V": 129.6, "PBE0-D3(BJ)": 122.9, "r²SCAN-D4": 116.3, "LC-ωPBE-D3(BJ)": 141.8, "ωB97M-V in C-PCM": 132.1}], "agreement": {"margin": 4.0, "all methods": {"on_each_member's_sign": {"agree": 4, "disagree": 0}, "on_each_pair's_order": {"agree": 6, "disagree": 0}}, "PBE0-D3(BJ) against ωB97M-V": {"on_each_member's_sign": {"agree": 4, "disagree": 0}, "on_each_pair's_order": {"agree": 6, "disagree": 0}, "mean_difference": -7.8, "mean_absolute_difference_as_percent_of_the_mean_size": 7.1, "mean_absolute_difference_in_changes_between_members_as_percent_of_their_mean_size": 3.1}, "r²SCAN-D4 against ωB97M-V": {"on_each_member's_sign": {"agree": 4, "disagree": 0}, "on_each_pair's_order": {"agree": 6, "disagree": 0}, "mean_difference": -13.5, "mean_absolute_difference_as_percent_of_the_mean_size": 12.3, "mean_absolute_difference_in_changes_between_members_as_percent_of_their_mean_size": 6.2}, "LC-ωPBE-D3(BJ) against ωB97M-V": {"on_each_member's_sign": {"agree": 4, "disagree": 0}, "on_each_pair's_order": {"agree": 6, "disagree": 0}, "mean_difference": 10.4, "mean_absolute_difference_as_percent_of_the_mean_size": 9.5, "mean_absolute_difference_in_changes_between_members_as_percent_of_their_mean_size": 3.4}, "ωB97M-V in C-PCM against ωB97M-V": {"on_each_member's_sign": {"agree": 4, "disagree": 0}, "on_each_pair's_order": {"agree": 6, "disagree": 0}, "mean_difference": 4.17, "mean_absolute_difference_as_percent_of_the_mean_size": 3.8, "mean_absolute_difference_in_changes_between_members_as_percent_of_their_mean_size": 3.9}}}, {"quantity": "the path's highest free energy above the separate reactants at 25 °C, in kJ/mol", "methods_and_checks": ["Each cluster is a free molecule, whose name gives the bond that breaks after a dash, or as atoms 1 and 2 of its SMILES, and one step's rate isn't a film's etch rate. The functionals' values are def2-TZVPD single points by PySCF 2.15.1, in SMD water unless another continuum is named, on B3LYP-D4's structures, which a learned potential proposed, and with B3LYP-D4's vibrations. Any CCSD(T) is Psi4 1.11's DLPNO, with MP2's correction to the basis limit and ωB97M-V's solvation. The separate reactants are the cluster alone, and the etchant with its waters, each at 1 mol/L but for water, which is pure. Every method's barrier is along the path whose top is the lowest found by ωB97M-V, though it may start from a minimum beside that path, and every method's highest free energy is on that same path, which needn't be the lowest by the other methods. These calculations missed their check against measurements. ωB97M-V's barriers are 13 kJ/mol (17%) off on average for molecules in water, and order 49 of 53 clearly different pairs rightly, but its differences are about as far off as the measured ones are large. Against films' etch rates it's 27 kJ/mol (30%) off for Si, Ge and their compounds, and 44 (54%) too low for metals' oxides. It orders only 24 of 35 clear pairs of films rightly, and wrongly makes nitride faster than silica in dilute HF, and Ge slower than Si in H₂O₂."], "members": [{"member": "Si(SiH₃)(OH)₂–SiH₃", "ωB97M-V": 83.0, "PBE0-D3(BJ)": 75.6, "r²SCAN-D4": 71.9, "LC-ωPBE-D3(BJ)": 92.6, "ωB97M-V in C-PCM": 86.6}, {"member": "Si(GeH₃)(OH)₂–GeH₃", "ωB97M-V": 73.7, "PBE0-D3(BJ)": 66.2, "r²SCAN-D4": 57.0, "LC-ωPBE-D3(BJ)": 84.2, "ωB97M-V in C-PCM": 78.6}, {"member": "Ge(SiH₃)(OH)₂–SiH₃", "ωB97M-V": 151.5, "PBE0-D3(BJ)": 141.9, "r²SCAN-D4": 138.7, "LC-ωPBE-D3(BJ)": 160.8, "ωB97M-V in C-PCM": 157.2}, {"member": "Ge(GeH₃)(OH)₂–GeH₃", "ωB97M-V": 129.6, "PBE0-D3(BJ)": 122.9, "r²SCAN-D4": 116.3, "LC-ωPBE-D3(BJ)": 141.8, "ωB97M-V in C-PCM": 132.1}], "agreement": {"margin": 4.0, "all methods": {"on_each_member's_sign": {"agree": 4, "disagree": 0}, "on_each_pair's_order": {"agree": 6, "disagree": 0}}, "PBE0-D3(BJ) against ωB97M-V": {"on_each_member's_sign": {"agree": 4, "disagree": 0}, "on_each_pair's_order": {"agree": 6, "disagree": 0}, "mean_difference": -7.8, "mean_absolute_difference_as_percent_of_the_mean_size": 7.1, "mean_absolute_difference_in_changes_between_members_as_percent_of_their_mean_size": 3.1}, "r²SCAN-D4 against ωB97M-V": {"on_each_member's_sign": {"agree": 4, "disagree": 0}, "on_each_pair's_order": {"agree": 6, "disagree": 0}, "mean_difference": -13.5, "mean_absolute_difference_as_percent_of_the_mean_size": 12.3, "mean_absolute_difference_in_changes_between_members_as_percent_of_their_mean_size": 6.2}, "LC-ωPBE-D3(BJ) against ωB97M-V": {"on_each_member's_sign": {"agree": 4, "disagree": 0}, "on_each_pair's_order": {"agree": 6, "disagree": 0}, "mean_difference": 10.4, "mean_absolute_difference_as_percent_of_the_mean_size": 9.5, "mean_absolute_difference_in_changes_between_members_as_percent_of_their_mean_size": 3.4}, "ωB97M-V in C-PCM against ωB97M-V": {"on_each_member's_sign": {"agree": 4, "disagree": 0}, "on_each_pair's_order": {"agree": 6, "disagree": 0}, "mean_difference": 4.17, "mean_absolute_difference_as_percent_of_the_mean_size": 3.8, "mean_absolute_difference_in_changes_between_members_as_percent_of_their_mean_size": 3.9}}}, {"quantity": "the free energy of the whole reaction with the neutral reagent, between separate molecules with no explicit water at 25 °C, in kJ/mol", "methods_and_checks": ["Each cluster is a free molecule, whose name gives the bond that breaks after a dash, or as atoms 1 and 2 of its SMILES, and one step's rate isn't a film's etch rate. The functionals' values are def2-TZVPD single points by PySCF 2.15.1, in SMD water unless another continuum is named, on B3LYP-D4's structures, which a learned potential proposed, and with B3LYP-D4's vibrations. Any CCSD(T) is Psi4 1.11's DLPNO, with MP2's correction to the basis limit and ωB97M-V's solvation. The separate reactants are the cluster alone, and the etchant with its waters, each at 1 mol/L but for water, which is pure.", "Against eight measured equilibria, ωB97M-V's net reactions are 28 kJ/mol (109%) too favourable for the four in which HF replaces a borate's OH, and 6 (47%) off on average for the rest."], "members": [{"member": "Si(SiH₃)(OH)₂–SiH₃", "ωB97M-V": -127.6, "PBE0-D3(BJ)": -106.6, "r²SCAN-D4": -122.2, "LC-ωPBE-D3(BJ)": -113.1, "CCSD(T)": -122.5, "ωB97M-V in C-PCM": -131.7}, {"member": "Si(GeH₃)(OH)₂–GeH₃", "ωB97M-V": -110.1, "PBE0-D3(BJ)": -94.5, "r²SCAN-D4": -108.8, "LC-ωPBE-D3(BJ)": -100.9, "CCSD(T)": -106.2, "ωB97M-V in C-PCM": -114.1}, {"member": "Ge(SiH₃)(OH)₂–SiH₃", "ωB97M-V": -41.9, "PBE0-D3(BJ)": -27.2, "r²SCAN-D4": -40.2, "LC-ωPBE-D3(BJ)": -33.3, "CCSD(T)": -37.3, "ωB97M-V in C-PCM": -43.0}, {"member": "Ge(GeH₃)(OH)₂–GeH₃", "ωB97M-V": -26.6, "PBE0-D3(BJ)": -15.2, "r²SCAN-D4": -27.3, "LC-ωPBE-D3(BJ)": -22.6, "CCSD(T)": -22.3, "ωB97M-V in C-PCM": -28.3}], "agreement": {"margin": 4.0, "all methods": {"on_each_member's_sign": {"agree": 4, "disagree": 0}, "on_each_pair's_order": {"agree": 6, "disagree": 0}}, "PBE0-D3(BJ) against ωB97M-V": {"on_each_member's_sign": {"agree": 4, "disagree": 0}, "on_each_pair's_order": {"agree": 6, "disagree": 0}, "mean_difference": 15.7, "mean_absolute_difference_as_percent_of_the_mean_size": 20.5, "mean_absolute_difference_in_changes_between_members_as_percent_of_their_mean_size": 8.0}, "r²SCAN-D4 against ωB97M-V": {"on_each_member's_sign": {"agree": 4, "disagree": 0}, "on_each_pair's_order": {"agree": 6, "disagree": 0}, "mean_difference": 1.92, "mean_absolute_difference_as_percent_of_the_mean_size": 3.0, "mean_absolute_difference_in_changes_between_members_as_percent_of_their_mean_size": 5.0}, "LC-ωPBE-D3(BJ) against ωB97M-V": {"on_each_member's_sign": {"agree": 4, "disagree": 0}, "on_each_pair's_order": {"agree": 6, "disagree": 0}, "mean_difference": 9.07, "mean_absolute_difference_as_percent_of_the_mean_size": 11.9, "mean_absolute_difference_in_changes_between_members_as_percent_of_their_mean_size": 8.6}, "CCSD(T) against ωB97M-V": {"on_each_member's_sign": {"agree": 4, "disagree": 0}, "on_each_pair's_order": {"agree": 6, "disagree": 0}, "mean_difference": 4.47, "mean_absolute_difference_as_percent_of_the_mean_size": 5.8, "mean_absolute_difference_in_changes_between_members_as_percent_of_their_mean_size": 1.1}, "ωB97M-V in C-PCM against ωB97M-V": {"on_each_member's_sign": {"agree": 4, "disagree": 0}, "on_each_pair's_order": {"agree": 6, "disagree": 0}, "mean_difference": -2.72, "mean_absolute_difference_as_percent_of_the_mean_size": 3.6, "mean_absolute_difference_in_changes_between_members_as_percent_of_their_mean_size": 3.0}}}]}